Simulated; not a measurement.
{"formula": "MgHg2Te3", "space_group": "Cc", "property": "Seebeck coefficient against doping and temperature", "of": {"carriers": "electrons"}, "method": {"name": "Boltzmann equation at a constant relaxation time, on HSE06's bands with spin–orbit coupling, as our own script fitted them to its levels and r²SCAN's", "program": "The DFT code and BoltzTraP2 26.3.1", "known_error": "In our tests on 16 doped crystals with gaps under 1 eV in r²SCAN, it missed 66 measured coefficients by 20 μV/K in the median, and nine in ten by under 70."}, "notes": ["BoltzTraP2 interpolated the bands from 343 k-points that symmetry leaves distinct, and misses further points near the edges by about 1 meV.", "Each mass is that of one parabolic band with as many electrons and the same conductivity or Seebeck coefficient. Those are of the electrons alone, and count the undoped crystal's own among them.", "The values without an axis are for grains of all orientations side by side. In so low a symmetry the axes are the conductivity's principal ones, which are found anew at each doping and temperature.", "While one sign of carrier conducts, the coefficient depends on how the relaxation time changes with energy, and not on its length. The second set of values has scattering in proportion to the density of states, which in doped crystals missed measurements by more, nearly always falling short, and sometimes had the wrong sign.", "The highest power factor is sought among the dopings of 10¹⁷ to 10²¹ per cm³ that give the coefficient the carriers' own sign, and leave the Fermi level within 0.5 eV of the gap.", "Doping only moves the Fermi level in the static crystal's bands, which is crude at 10²¹ per cm³. Phonon drag and polarons are left out, and whether the crystal can be so doped or so heated isn't calculated.", "The remaining notes are on the crystal's structure and ground state.", "The ground state's two gaps alone don't show whether spin–orbit coupling has inverted the bands.", "Without spin–orbit coupling, a narrow gap in r²SCAN+rVV10 of a compound of Sb, Te, Hg or Tl can be too wide as well as too narrow.", "With spin–orbit coupling a gap in r²SCAN+rVV10 is usually too narrow, unless the bands are inverted, so it needn't be nearer the real one than the gap without."], "caution": "Some of these results are doubtful; see the notes after them.", "values": {"net_doping_per_cm3": [1e+18, 1e+19, 1e+20, 1e+21], "seebeck_coefficient_microvolt_per_K": {"300 K": [-176, -56, null, null], "600 K": [-266, -108, null, null], "900 K": [-321, -153, null, null]}, "seebeck_coefficient_with_scattering_by_density_of_states_microvolt_per_K": {"300 K": [-125, -22, null, null], "600 K": [-202, -52, null, null], "900 K": [-253, -84, null, null]}, "seebeck_coefficient_by_axis_microvolt_per_K": {"best conducting": {"300 K": [-176, -56, null, null], "600 K": [-266, -109, null, null], "900 K": [-321, -154, null, null]}, "second": {"300 K": [-176, -56, null, null], "600 K": [-266, -108, null, null], "900 K": [-321, -153, null, null]}, "third": {"300 K": [-176, -56, null, null], "600 K": [-266, -108, null, null], "900 K": [-321, -152, null, null]}}, "conductivity_over_relaxation_time_1e18_per_ohm_m_s": {"300 K": [0.32, 2.5, null, null], "600 K": [0.28, 2.4, null, null], "900 K": [0.25, 2.2, null, null]}, "conductivity_over_relaxation_time_by_axis_1e18_per_ohm_m_s": {"best conducting": {"300 K": [0.33, 2.6, null, null], "600 K": [0.29, 2.4, null, null], "900 K": [0.26, 2.2, null, null]}, "second": {"300 K": [0.32, 2.5, null, null], "600 K": [0.28, 2.4, null, null], "900 K": [0.25, 2.2, null, null]}, "third": {"300 K": [0.32, 2.5, null, null], "600 K": [0.28, 2.3, null, null], "900 K": [0.25, 2.1, null, null]}}, "undoped_seebeck_coefficient_microvolt_per_K": {"600 K": -463, "900 K": -303}, "undoped_seebeck_coefficient_with_scattering_by_density_of_states_microvolt_per_K": {"600 K": -636, "900 K": -419}, "undoped_seebeck_coefficient_by_axis_microvolt_per_K": {"best conducting": {"600 K": -464, "900 K": -304}, "second": {"600 K": -463, "900 K": -301}, "third": {"600 K": -463, "900 K": -304}}, "undoped_conductivity_over_relaxation_time_1e18_per_ohm_m_s": {"600 K": 0.0018, "900 K": 0.039}, "undoped_conductivity_over_relaxation_time_by_axis_1e18_per_ohm_m_s": {"best conducting": {"600 K": 0.0019, "900 K": 0.04}, "second": {"600 K": 0.0018, "900 K": 0.039}, "third": {"600 K": 0.0018, "900 K": 0.039}}, "undoped_carriers_of_each_sign_per_cm3": {"600 K": 5400000000000000.0, "900 K": 1.3e+17}, "fermi_level_above_the_conduction_band_bottom_eV": {"300 K": [0.03, 0.18, null, null], "600 K": [-0.02, 0.16, null, null], "900 K": [-0.09, 0.13, null, null]}, "conductivity_mass_in_electron_masses": {"300 K": [0.087, 0.11, null, null], "600 K": [0.099, 0.12, null, null], "900 K": [0.11, 0.13, null, null]}, "seebeck_mass_in_electron_masses": {"300 K": [0.078, 0.089, null, null], "600 K": [0.083, 0.092, null, null], "900 K": [0.09, 0.097, null, null]}, "highest_power_factor_over_relaxation_time_1e10_W_per_m_K2_s": {"300 K": 1.0, "600 K": 2.9, "900 K": 5.2}, "doping_at_that_power_factor_per_cm3": {"300 K": 2e+18, "600 K": 6e+18, "900 K": 1e+19}, "seebeck_coefficient_at_that_power_factor_microvolt_per_K": {"300 K": -132, "600 K": -136, "900 K": -133}, "gap_of_these_bands_eV": 0.77}, "structure": {"cell": {"a": 7.952, "b": 13.764, "c": 7.976, "beta": 109.63}, "sites": [["Mg", "4a", 0, 0.0832, 0], ["Hg", "4a", 0.0017, 0.4171, 1.0021], ["Hg", "4a", 0.0029, 0.2491, 0.504], ["Te", "4a", 0.3723, 0.0841, 0.1258], ["Te", "4a", 0.3799, 0.252, 0.6274], ["Te", "4a", 0.3798, 0.4196, 0.1303]], "relaxed_in": "r²SCAN+rVV10", "starting_structure": "a calculated one from the Open Quantum Materials Database"}, "ground_state": {"method": "r²SCAN+rVV10", "program": "dft", "energy_above_hull_meV_per_atom": 13, "magnetic_order": "none"}, "notes_on_the_results": {"notes": ["The bands are r²SCAN's, corrected by a fit to HSE06's own levels at 36 k-points. Near the edges the fit misses a point that is left out of it by about 4 meV, on average.", "The bands have a gap of 0.77 eV, against a gap of 0.46 eV in r²SCAN with spin–orbit coupling. HSE06 was made self-consistent on a thin k-mesh, which can widen a narrow gap by about 0.05 eV.", "Within 0.3 eV of their bottom, the conduction bands have minima at Γ (one valley).", "The undoped values hang on the gap, and the coefficient above all on the assumption that electrons and holes have the same relaxation time. At 600 K they hold only for a perfect crystal, since a real one's defects can outnumber so few carriers. At 300 K the gap is too wide for the sums to give them.", "A null Seebeck coefficient at one doping is where the Fermi level would lie over 0.5 eV beyond the gap, which wasn't calculated."]}, "run_times": {"this_property": ["r²SCAN single point, 2 runs (12 atoms): 11 s (3×3×3 k-mesh) and 1.9 min (96 k-points) on 4 vCPUs (AMD EPYC).", "r²SCAN single point with band energies, 2 runs (12 atoms, 63 k-points): 37 s (bands at 5 k-points) and 87 s (bands at 84 k-points) on 4 vCPUs (Intel Xeon 6975P-C).", "r²SCAN+SOC single point with band energies, 9 runs (12 atoms, 60 k-points): from 51 s (bands at 40 k-points) to 2.0 min (bands at 63 k-points) on 16 vCPUs, summing to 13 min.", "Gaussian-process model of a hybrid's correction to the bands, 3 runs: 2 s each on 4 vCPUs (AMD EPYC), summing to 6 s.", "HSE06+SOC single point with band energies, 4 runs (12 atoms, 12 k-points, light settings): from 2.7 min (bands at 6 k-points) to 5.0 min (bands at 9 k-points) on 32 vCPUs, summing to 15 min.", "BoltzTraP2, band interpolation and Boltzmann transport (12 atoms, 12 bands, 343 irreducible k-points): 13 s on 4 vCPUs (AMD EPYC).", "BoltzTraP2, band interpolation and search for valleys (12 atoms, 12 bands, 343 irreducible k-points): 10 s on 4 vCPUs (AMD EPYC).", "Together these used 12 vCPU-hours."]}}